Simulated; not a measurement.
{"property": "core-level binding energies and their shifts (XPS)", "surface": "bare Mo(110)", "species": "MeOH (methanol), after a reaction on the surface. It is split into CH3O (bonded to the surface's Mo) and H (bonded to the surface's Mo). Within the adsorbate 1 O–H bond opened.", "structure_from": "r²SCAN+rVV10 in our DFT code relaxed it, after a search with a learned potential. That search was for the whole adsorbate and met this product on the way, so other products may lie lower, and the barrier to it wasn't calculated. In that functional it lies at -2.66 eV from the clean slab and the free adsorbate.", "series": ["Core levels of the products of the adsorption of water and the alcohols, ROH, on bare Mo(110), changing the group R", "Core levels of the products of the adsorption of MeOH on the close-packed faces of bare metals, changing the metal", "Core levels of the products of the adsorption of MeOH on the metals, nitrides and oxides that meet in selective deposition, changing the surface"], "slab": "The slab was cut from the bulk crystal, with 4 atomic layers. The lowest 2 are held at the bulk's places. Here its cell has 64 Mo, C, O and 4 H in all, on 1.12 nm², which makes 0.89 of the added species per nm².", "definition": "A binding energy is the energy that takes one electron out of that atom's core shell, with the other electrons relaxed and the nuclei held, as in the main line of an X-ray photoelectron spectrum (XPS). It counts from the Fermi level. For a shift from a gas, the clean face's work function is added. A shift is this line less the other, so that a positive one is a higher binding energy. Its initial-state part is the change in the depth of the shell's Kohn–Sham level without a hole, and its final-state part is the rest, which is negative where the hole is better screened. Satellites, multiplets and vibrations are left out.", "method": "Plane-wave PAW DFT in VASP 6.6.1, in r²SCAN, RPBE and PBEsol, all on that one structure, with a cutoff of 450 eV, real-space projectors, Gaussian smearing of 0.15 eV, a Γ-centred 3×3 mesh, and the Coulomb kernel cut off across the vacuum. The PAW files are Mo_sv, C, O and H. Each energy is the difference of two self-consistent total energies, with and without the hole (ΔSCF). The hole is spherical and has no spin, and the rest of the core is frozen. The runs have no spin. The electron goes to the Fermi level. Our own classical correction, for a charge and its mirror image with the calculated dipole, takes out the repulsion of the hole's periodic images. Charges are Bader's, from critic2, and count the hole's own. They're only a rough guide to a shift, since a hole makes its atom's basin swell, and the border between two atoms of one element moves easily. So a species' gain of Bader electrons overstates what the hole draws from the slab, most of all where its atom is bonded to the surface. A bond here is a distance within about 0.4 Å of the sum of two covalent radii.", "scale": "The calculation gives only differences, so each functional is made to match one measured line of each element, which no shift depends on: O 1s at 539.9 eV in H2O gas (as given by Ozaki et al., 2016); C 1s at 290.84 eV in CH4 gas (as given by Wang and Chong, 2025); Mo 3d5/2 at 227.9 eV from the Fermi level in molybdenum (as given by the X-Ray Data Booklet).", "known_errors": "Our lab check was on faces of metals, clean and with atoms or small molecules. r²SCAN missed 19 measured shifts of the substrate's own top atoms by 0.07 eV on average, or 20% of their mean size (RPBE by 0.06 eV and PBEsol by 0.06 eV), and by 0.1 at most, and had the right sign in 15 of the 15 of 0.2 eV or more. It missed 34 binding energies by 0.20 eV on average, or 0.05% (RPBE by 0.26 eV and PBEsol by 0.27 eV), and by 0.7 at most. In a change of those from one species or surface to another it missed by 0.29 eV, or 23% of the changes' mean size. That met our own marks. On the molecules by which we chose the PAW files, r²SCAN's shifts differed on average from those of all-electron PySCF, whose whole core relaxes, by 0.03 eV for O (2%; 8 molecules; 0.05 eV in the final-state part alone), 0.05 eV for C (1%; 10 molecules; 0.03 eV in the final-state part alone) and 0.17 eV for Mo (3%; 4 molecules; 0.04 eV in the final-state part alone). In tests on Al, Cu or Ru, a line moved by 0.02 eV on average and 0.07 at most with the holes twice as far apart, at the same coverage (6 holes, in PBEsol); by 0.01 eV on average and 0.02 at most with a finer k-mesh (6 holes, in PBEsol); by 0.04 eV on average and 0.14 at most with a cutoff of 600 eV and exact projectors (6 holes, in r²SCAN). At the top of a tall species the holes' distance moved one by 0.11 eV. No thicker slab of a metal was tested. No shift of a surface species from a free molecule was checked against measurements, and such a one also has the error of the face's vacuum level. The lines are for this coverage, and include the field of the species in the other cells. In three PBEsol tests outside metals, a quarter of the coverage moved a line by 0.14 to 0.37 eV, or 14 to 27% of the species' change to the vacuum level. A line also depends on its structure: bonds 0.02 Å shorter moved one molecule's Hf 4f by 0.22 eV.", "substrate": {"about": "Its own lines are of a hole in a supercell of 64 atoms of the bulk crystal, at the slab's calculated lattice. The scales' crystals have lattices of their own, so even a pure metal's line can differ a little from the one that sets its scale.", "binding_energy_eV": {"Mo 3d5/2": {"r²SCAN": 227.9, "RPBE": 227.9, "PBEsol": 227.9}}, "clean_face's_work_function_eV": {"r²SCAN": 4.63, "RPBE": 4.45, "PBEsol": 4.74}, "work_function_with_the_species_in_r²SCAN_eV": 4.15}, "lines": [{"line": "O 1s", "atom": "O1", "which_is": "O in CH3O, bonded to C, and to 3 Mo of the surface", "atoms_like_it_with_itself": 1, "bond_lengths_ang": {"C": [1.44], "surface Mo": [2.11, 2.2, 2.21]}, "height_over_the_clean_face's_outermost_heavy_atom_ang": 1.4, "binding_energy_eV": {"r²SCAN": 532.2, "RPBE": 532.23, "PBEsol": 532.42}, "shifts": [{"from": "free MeOH's O bonded to H and C", "eV": {"r²SCAN": -2.27, "RPBE": -2.41, "PBEsol": -2.02}, "initial-state_part_in_r²SCAN_eV": 2.26, "final-state_part_in_r²SCAN_eV": -4.53}], "in_r²SCAN": {"bader_charge_without_and_with_the_hole_e": [-1.21, -0.78], "species'_gain_of_bader_electrons_with_the_hole": 0.46, "correction_for_the_hole's_images_already_included_eV": -0.01}}, {"line": "C 1s", "atom": "C2", "which_is": "C in CH3O, bonded to 3 H and O", "atoms_like_it_with_itself": 1, "bond_lengths_ang": {"H": [1.09, 1.09, 1.09], "O": [1.44]}, "height_over_the_clean_face's_outermost_heavy_atom_ang": 2.9, "binding_energy_eV": {"r²SCAN": 286.3, "RPBE": 286.24, "PBEsol": 286.19}, "shifts": [{"from": "free MeOH's C bonded to 3 H and O", "eV": {"r²SCAN": -1.57, "RPBE": -1.75, "PBEsol": -1.55}, "initial-state_part_in_r²SCAN_eV": 1.31, "final-state_part_in_r²SCAN_eV": -2.88}], "in_r²SCAN": {"bader_charge_without_and_with_the_hole_e": [0.4, -0.64], "species'_gain_of_bader_electrons_with_the_hole": 0.45, "correction_for_the_hole's_images_already_included_eV": -0.04}}, {"line": "Mo 3d5/2", "atom": "Mo3", "which_is": "surface Mo bonded to H and 10 Mo, and to O of the species", "atoms_like_it_with_itself": 1, "bond_lengths_ang": {"H": [1.92], "Mo": "2.69 to 3.13", "species O": [2.21]}, "height_over_the_clean_face's_outermost_heavy_atom_ang": 0.1, "binding_energy_eV": {"r²SCAN": 227.92, "RPBE": 227.89, "PBEsol": 227.9}, "shifts": [{"from": "the substrate's own line", "eV": {"r²SCAN": 0.02, "RPBE": 0.0, "PBEsol": 0.0}, "initial-state_part_in_r²SCAN_eV": 0.17, "final-state_part_in_r²SCAN_eV": -0.15}], "in_r²SCAN": {"bader_charge_without_and_with_the_hole_e": [0.34, -0.1], "correction_for_the_hole's_images_already_included_eV": 0.0}}, {"line": "Mo 3d5/2", "atom": "Mo4", "which_is": "surface Mo bonded to H and 10 Mo", "atoms_like_it_with_itself": 2, "bond_lengths_ang": {"H": [2.07], "Mo": "2.63 to 3.17"}, "height_over_the_clean_face's_outermost_heavy_atom_ang": 0.0, "binding_energy_eV": {"r²SCAN": 227.65, "RPBE": 227.64, "PBEsol": 227.64}, "shifts": [{"from": "the substrate's own line", "eV": {"r²SCAN": -0.24, "RPBE": -0.26, "PBEsol": -0.25}, "initial-state_part_in_r²SCAN_eV": -0.09, "final-state_part_in_r²SCAN_eV": -0.15}], "in_r²SCAN": {"bader_charge_without_and_with_the_hole_e": [0.09, -0.34], "range_of_the_like_atoms'_initial-state_shifts_from_this_one_eV": [0.0, 0.08], "correction_for_the_hole's_images_already_included_eV": 0.0}}, {"line": "Mo 3d5/2", "atom": "Mo5", "which_is": "surface Mo bonded to 10 Mo, and to O of the species", "atoms_like_it_with_itself": 2, "bond_lengths_ang": {"Mo": "2.63 to 3.15", "species O": [2.11]}, "height_over_the_clean_face's_outermost_heavy_atom_ang": 0.0, "binding_energy_eV": {"r²SCAN": 227.82, "RPBE": 227.8, "PBEsol": 227.81}, "shifts": [{"from": "the substrate's own line", "eV": {"r²SCAN": -0.08, "RPBE": -0.1, "PBEsol": -0.09}, "initial-state_part_in_r²SCAN_eV": 0.03, "final-state_part_in_r²SCAN_eV": -0.11}], "in_r²SCAN": {"bader_charge_without_and_with_the_hole_e": [0.21, -0.22], "range_of_the_like_atoms'_initial-state_shifts_from_this_one_eV": [0.0, 0.1], "correction_for_the_hole's_images_already_included_eV": 0.0}}], "agreement_of_the_functionals": {"shifts_whose_sign_they_agree_on": 3, "shifts_whose_sign_they_disagree_on": 0, "other_shifts_within_0.1_eV_of_zero_in_one_or_more": 2, "their_mean_span": "0.13 eV, or 15% of the shifts' mean size"}, "clean_face's_top_atoms'_binding_energies_in_r²SCAN_eV": ["Mo bonded to 10 Mo, 0.0 Å deep: 227.71", "Mo bonded to 14 Mo, 2.1 Å deep: 228.03"], "structure": {"about": "In Å, with z along the outward normal. The atoms with lines are numbered, and the rest of the species and the slab's nearest atoms follow.", "cell_ang": [[10.891, 0.0, 0.0], [-3.63, 10.268, 0.0], [0.0, 0.0, 20.0]], "atoms": ["O1 0.00 0.00 0.00", "C2 -0.03 0.02 1.44", "Mo3 1.52 0.87 -1.34", "Mo4 2.54 -1.75 -1.41", "Mo5 -1.27 0.94 -1.39", "H -0.97 -0.42 1.77", "H 0.81 -0.57 1.81", "H 0.06 1.05 1.78", "H 2.83 -0.04 -0.28", "Mo -0.26 -1.70 -1.37", "Mo -2.09 3.44 -1.42", "Mo 3.35 -4.26 -1.41", "Mo -3.91 0.86 -1.42", "Mo 5.19 -1.70 -1.42", "Mo 3.34 -0.39 -3.55", "Mo -2.10 -0.40 -3.54", "Mo 1.52 -2.97 -3.55", "Mo -0.28 2.16 -3.55", "Mo 0.62 -0.40 -3.53", "Mo 4.23 0.86 -1.40", "Mo 2.44 2.17 -3.56", "Mo 0.62 3.45 -1.43", "Mo 4.25 -2.97 -3.56", "Mo -3.02 2.17 -3.57", "Mo 0.61 -4.21 -1.42", "Mo 3.32 3.44 -1.43", "Mo -3.01 -1.69 -1.43"]}, "run_times": ["the ground state of a slab in VASP, in PBEsol and then RPBE and then r²SCAN (70 atoms): 2,522 s on 16 vCPUs (AMD EPYC).", "a core hole of a slab in VASP, in PBEsol and then RPBE and then r²SCAN, 5 runs (70 atoms): 2,717 to 4,718 s each on 16 vCPUs (AMD EPYC)."]}